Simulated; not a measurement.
{"formula": "K2BiPuO6", "space_group": "Fm-3m", "property": "magnetic ground state among collinear orders", "method": {"name": "r²SCAN+U (U = 1 eV on Pu)", "program": "dft", "known_error": "Our tests don't give its error for the magnetic order of a compound of Np or Pu, and it can choose the wrong order, or give one to a crystal that really has none."}, "notes": ["The moments are spins alone, and a site's is that within a sphere whose radius is about 0.4 of its atom's shortest bond.", "The values with spin–orbit coupling rest on a further run, with no atom moved and the spins started along c. All the others leave it out. A small change in an actinide's spin doesn't show that the coupling matters little.", "The moments on plutonium are the spins alone, without the orbital moment, which opposes the spin and is usually as large or larger. The real moments on plutonium, and their order, may be quite different, or they may vanish.", "The ground state's two gaps alone don't show whether spin–orbit coupling has inverted the bands.", "With spin–orbit coupling a gap in r²SCAN+U is usually too narrow, unless the bands are inverted, so it needn't be nearer the real one than the gap without."], "caution": "Some of these results are doubtful; see the notes after them.", "values": {"magnetic_order": "antiferromagnetic", "net_moment_μB_per_formula_unit": 0.0, "site_moments_μB": {"Pu": [1.45, -1.45], "O": [0.07, -0.07]}, "with_spin_orbit": {"sizes_of_spin_moments_μB": {"Pu": 1.32}}, "without_it_on_the_same_k_points": {"sizes_of_spin_moments_μB": {"Pu": 1.45}}}, "structure": {"cell": {"a": 8.602}, "sites": [["K", "8c", 0.25, 0.25, 0.25], ["Bi", "4a", 0, 0, 0], ["Pu", "4b", 0.5, 0.5, 0.5], ["O", "24e", 0.2658, 0, 0]], "relaxed_in": "r²SCAN+U (U = 1 eV on Pu)", "starting_structure": "a calculated one from the Alexandria database"}, "ground_state": {"method": "r²SCAN+U", "program": "dft", "energy_above_hull_meV_per_atom": 28}, "notes_on_the_results": {"notes": ["By their coarse meshes of k-points, the list's energies can be several meV off.", "Spins are opposed in half of the Pu–Pu pairs at 6.08 Å and in all at 8.60 Å. The spins form alternating (111) layers, 5.0 Å apart.", "This is the lowest state found from five collinear starts. The list's distances and energies, per Pu, are from rougher runs with fewer k-points, on the structure to which parallel spins first relaxed. With the two compared states relaxed and with the full k-points, this state lies 28 meV per Pu below parallel spins. In the list, the state at +962 is a metal.", "Parallel spins gain 14.4 meV per Pu when they are relaxed from the opposed order's symmetrised structure, with the net moment held at 3 μB in the primitive cell, instead of the 1.0 that they had reached freely. That shifts atoms by up to 0.23 Å, and the gain includes any tilts or other moves that come with it. The comparison of the orders is with that state.", "The electrons with a U may settle in several states, and this is the lowest that a search found in this cell."]}}